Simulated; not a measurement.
{"formula": "Te", "space_group": "C2/m", "property": "relaxed structure and formation energy", "method": {"name": "r²SCAN+rVV10", "program": "dft", "known_error": "On elements in our tests, it missed measured volumes by 1.5% on average."}, "notes": ["The values with spin–orbit coupling rest on a further run, with no atom moved. All the others leave it out.", "The hull is built from a list of measured and predicted phases of these elements, in the same method. Most of those were relaxed by a learned potential and then loosely by DFT, which in a few left the potential's cell as it was.", "The states at the Fermi level are averaged over about 0.1 eV.", "A label such as Te1 counts that element's sites, in the structure's order.", "The formation energy is relative to trigonal Te."], "structure": {"cell": {"a": 7.538, "b": 4.272, "c": 5.968, "beta": 90.81}, "sites": [["Te", "2a", 0, 0, 0], ["Te", "4i", 0.3119, 0, 0.3381]], "relaxed_in": "r²SCAN+rVV10", "before_relaxation": {"source": "a calculated one from the Materials Project", "space_group": "C2/m", "cell": {"a": 7.641, "b": 4.296, "c": 5.977, "beta": 90.9}, "sites": [["Te", "2a", 0, 0, 0], ["Te", "4i", 0.3094, 0, 0.3388]]}}, "values": {"formation_energy_eV_per_atom": 0.055, "energy_above_hull_meV_per_atom": 57, "cohesive_energy_eV_per_atom": 2.45, "band_gap_eV": 0.0, "states_at_fermi_level_per_eV_per_atom": 0.16, "unenhanced_sommerfeld_coefficient_mJ_per_K2_per_mol_of_atoms": 0.38, "density_g_per_cm3": 6.62, "volume_Å3_per_atom": 32.02, "magnetic_order": "none", "formation_energy_with_spin_orbit_eV_per_atom": 0.052, "band_gap_with_spin_orbit_eV": 0.0, "states_at_fermi_level_with_spin_orbit_per_eV_per_atom": 0.2, "dimensions_of_bonding": 3, "is_polar": false, "nearest_neighbours_Å": {"Te–Te": 3.04}, "neighbours": {"Te1": "6 Te (2 at 3.08 and 4 at 3.27 Å)", "Te2": "6 Te at 3.04 to 3.41 Å"}}, "measured": ["Measured on Te (P3221): band gap 0.33 eV.", "Measured on Te (P3121): band gap 0.32 eV (300 K, direct).", "Measured on Te (P3121): band gap 0.33 eV (0 K).", "Measured on Te (P3121): cohesive energy 196.7 kJ/mol (standard enthalpy of atomisation).", "Measured on Te (P3121): cohesive energy 196.73 kJ/mol, or 2.039 eV per atom (enthalpy of atomization at 298 K).", "Measured on Te (P3121): cohesive energy 197 kJ/mol (atomisation energy).", "Measured on Te (hexagonal-rhombohedral, P3121): density 6.24 g/cm³ (293 K).", "Measured on Te (rhombic (as listed), metallic): density 6.25 g/cm³.", "Measured on Te (amorphous): formation enthalpy 2.7 kcal/mol (298 K, relative to crystalline Te).", "Measured on Te (amorphous): formation enthalpy 2.7 kcal/mol (298 K, amorphous precipitate).", "Measured on Te (amorphous): formation enthalpy 2.7 kcal/mol (298 K).", "Measured on Te (P3221): volume 33.77 Å³/atom (diffraction).", "Measured on Te (P3121): volume 33.99 Å³/atom (diffraction)."], "notes_on_the_results": {"notes": ["DFT reaches this structure both by itself and after a learned potential has taken the relaxation's first steps. No distortion of lower symmetry was looked for, except any that an order of spins or orbitals brings, so the crystal may be unstable against one.", "The crystal lies 57 meV per atom above another structure of this formula, a measured one (COD 9008580) in space group P3_221, whose strongest bonds, judged by their lengths, form chains. That structure has a formation energy of −0.002 eV per atom and 34.4 Å³ per atom, and is listed with 3 atoms in its primitive cell. On its own mesh of k-points, that structure's gap is 0.7 eV in r²SCAN+rVV10 (a full calculation, which looks between those k-points, may find it up to 1 eV narrower, or closed).", "No moments survive from a start with parallel spins.", "It has no gap, as the valence and conduction bands overlap, by at least 0.45 eV.", "With spin–orbit coupling it has no gap, as the valence and conduction bands overlap by at least 0.40 eV. Without it there is none, as they overlap by at least 0.45 eV. The two overlaps come from different k-points, so a change in them needn't all be the coupling's."]}, "run_times": {"relaxation_and_ground_state": ["r²SCAN+rVV10 single point, 2 runs (3 atoms, spin-polarised): 21 s (90 k-points) and 24 s (96 k-points) on 4 vCPUs (Intel Xeon).", "r²SCAN+rVV10 relaxation, 3 runs (3 atoms): from 27 s (400 k-points, 7 steps) to 96 s (2,560 k-points, 6 steps) on 16 vCPUs (AMD EPYC), summing to 3.3 min.", "r²SCAN+rVV10 relaxation, 2 runs (3 atoms, 160 k-points): 20 s (4 steps) and 46 s (8 steps) on 4 vCPUs (Intel Xeon).", "r²SCAN+rVV10 single point with band energies, 2 runs (3 atoms, 480 k-points): 9 s (bands at 612 k-points) and 32 s (bands at 2,187 k-points) on 16 vCPUs.", "r²SCAN+rVV10 single point with band energies, 2 runs (3 atoms, 480 k-points): 13 s (bands at 22 k-points) and 15 s (bands at 80 k-points) on 4 vCPUs (Intel Xeon).", "r²SCAN+rVV10 single point with density of states (3 atoms, 1,568 k-points): 7 s on 16 vCPUs (AMD EPYC).", "r²SCAN+rVV10+SOC single point with density of states (3 atoms, 1,568 k-points): 93 s on 16 vCPUs (AMD EPYC).", "r²SCAN+rVV10+SOC single point with band energies (3 atoms, 1,568 k-points, bands at 12 k-points): 55 s on 16 vCPUs (AMD EPYC).", "Together these used 1.9 vCPU-hours."]}}